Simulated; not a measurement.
{"formula": "TiOs", "space_group": "Pm-3m", "property": "phonon-limited electrical resistivity", "method": {"name": "Harmonic phonons and their coupling to the electrons by linear response in r²SCAN, without spin–orbit coupling, and then the Boltzmann equation, whose result our own script scales to the converged plasma energy", "program": "dft", "known_error": "In our tests it gave 0.35 to 1.6 times the measured resistivities of 37 compounds, and typically 0.85 times."}, "notes": ["The mesh of phonons stands for a supercell 13 Å wide. The electrons' smearing of 0.4 eV, with which the phonons were calculated, can hide a weak charge-density wave. For the sums over the Fermi surface, the phonons and their coupling were interpolated onto a much denser mesh.", "The wire is a square one along an edge of the cubic cell, whose walls scatter every electron diffusely. Wires in other directions may differ: in our two tests on cubic metals, they gave up to 7% more in NiAl, and about twice as much in ReO₃.", "Spin–orbit coupling is left out, which may matter with Os.", "In our tests on 20 superconductors, λ in r²SCAN was typically 1.5 times the value inferred from experiment."], "caution": "Some of these results are doubtful; see the notes after them.", "values": {"resistivity_300K_microohm_cm": 4.3, "resistivity_rise_300K_percent_per_K": 0.4, "resistivity_77K_microohm_cm": 0.42, "resistivity_of_8nm_wire_along_best_of_three_axes_300K_microohm_cm": 29, "current_weighted_mean_free_path_300K_nm": 60, "drude_lifetime_300K_fs": 64, "electronic_thermal_conductivity_by_wiedemann_franz_300K_W_per_m_K": 170, "plasma_energy_eV": 4.2, "root_mean_square_fermi_speed_1e6_m_per_s": 0.77, "states_of_both_spins_at_fermi_level_per_eV_per_atom": 0.16, "electron_phonon_coupling_lambda": 0.09, "transport_electron_phonon_coupling": 0.08, "phonon_energy_below_which_half_of_the_transport_coupling_lies_meV": 28, "phonon_energy_below_which_half_of_the_resistivity_at_77K_lies_meV": 20}, "structure": {"cell": {"a": 3.081}, "sites": [["Ti", "1a", 0, 0, 0], ["Os", "1b", 0.5, 0.5, 0.5]], "relaxed_in": "r²SCAN", "starting_structure": "a measured one from the Crystallography Open Database"}, "ground_state": {"method": "r²SCAN", "program": "dft", "energy_above_hull_meV_per_atom": 0, "magnetic_order": "none"}, "notes_on_the_results": {"notes": ["In μΩ cm, the resistivity is 1207 times the transport coupling, λ_tr, over the square of the plasma energy in eV, times 0.90 for how fully 300 K excites the phonons, and times 0.88 for the rest: the current favours the states that scatter least, and the bands change within kT of the Fermi level. The rise with temperature and the value at 77 K are by Ziman's formula, which at 77 K lay 10 to 80% above the full Boltzmann equation in our tests.", "The mean free path isn't scaled to the converged plasma energy, and its convergence with the mesh for the Fermi surface wasn't checked. With an eighth of the points on the mesh for the Fermi surface, the resistivity comes out within 1%, and the wire's differs by under 1%. The full mesh's density of states is within 3% of the converged one. The phonons' own mesh wasn't refined. At q = (0.5, 0, 0) and q = (0.5, 0.5, 0) in the reciprocal axes of the cell that is given, where a distortion would double the primitive cell, the phonons are merely interpolated, so an instability there could be missed."]}, "run_times": {"this_property": ["r²SCAN single point (2 atoms, 500 k-points): 3 s on 4 vCPUs (Intel Xeon 6975P-C).", "r²SCAN relaxation, 2 runs (2 atoms, 4 steps): 5 s (6,750 k-points) and 10 s (3,456 k-points) on 4 vCPUs (Intel Xeon).", "r²SCAN DFPT electron–phonon coupling with its ground state, Boltzmann resistivity and Eliashberg equations (2 atoms, 1,458 k-points, 54-point q-mesh, 21,296-point fine k- and q-mesh): 3.7 min on 16 vCPUs (AMD EPYC).", "Together these used 60 vCPU-minutes."]}}